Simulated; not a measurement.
{"formula": "CoIrSb2", "space_group": "P-3m1", "property": "plasma frequency and Fermi velocity", "method": {"name": "r²SCAN", "program": "The DFT code and BoltzTraP2 26.3.1", "known_error": "In our tests on 28 metals, its plasma frequencies missed the measured ones by 13% in the median and were mostly too high, most of all in the magnets Fe and FeSn, at 1.7 and 2.6 times the measured."}, "notes": ["BoltzTraP2 interpolated the bands from 2784 irreducible k-points. The sums over the Fermi surface are at 300 K, without spin–orbit coupling, averaged over magnetic domains. The plasma frequency is Drude's, unscreened. All electrons are taken to have one mean free path λ, which isn't calculated. Correlations that make electrons heavier are left out.", "These are the figures of the magnetic order that is given, and can change much with that order.", "The remaining notes are on the crystal's structure and ground state.", "r²SCAN puts the magnetic metals Cr, Fe and Co too low in energy beside many of their compounds, so one that has been made can seem unstable, most of all where that element is among its competing phases."], "caution": "The crystal's structure or ground state is in some doubt; see the notes after the results.", "values": {"plasma_frequency_eV": 4.63, "rms_fermi_velocity_1e5_m_per_s": 5.57, "resistivity_times_mean_free_path_1e-16_ohm_m2": 13.3, "lowest_plasma_frequency_eV": 4.13, "highest_plasma_frequency_eV": 4.87, "resistivity_times_mean_free_path_along_best_axis_1e-16_ohm_m2": 12.3, "resistivity_times_mean_free_path_along_worst_axis_1e-16_ohm_m2": 16.1}, "structure": {"cell": {"a": 3.964, "c": 5.335}, "sites": [["Co", "1a", 0, 0, 0], ["Ir", "1b", 0, 0, 0.5], ["Sb", "2d", "1/3", "2/3", 0.2368]], "relaxed_in": "r²SCAN", "starting_structure": "a calculated one from the Alexandria database"}, "ground_state": {"method": "r²SCAN", "program": "dft", "energy_above_hull_meV_per_atom": 179, "magnetic_order": "antiferromagnetic"}, "notes_on_the_results": {"notes": ["The plasma frequency is 4.87 eV in the ab plane and 4.13 along c, with a root mean square of 4.63. On their own k-mesh, these sums have 0.48 states per eV and atom at the Fermi level.", "The resistivity times λ is 12.3 × 10⁻¹⁶ Ω m² in the ab plane and 16.1 along c, with a harmonic mean of 13.3.", "The remaining notes are on the crystal's structure and ground state.", "Only some starts reach its moments, and DFT often gives such a metal moments that the real one lacks, so this one's may not be real."]}, "run_times": {"this_property": ["r²SCAN single point with band energies, 11 runs (8 atoms, 1,944 k-points, spin-polarised): from 48 s to 86 s (both of those: bands at 696 k-points) on 16 vCPUs (AMD EPYC), summing to 12 min.", "BoltzTraP2, band interpolation and Boltzmann transport, 4 runs (8 atoms, 16 bands): from 8 s (140 irreducible k-points) to 53 s (2,784 irreducible k-points) on 4 vCPUs (AMD EPYC), summing to 83 s.", "Together these used 3.3 vCPU-hours."]}}